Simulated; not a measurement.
{"material": "amorphous SmTaO₄ on 4H-SiC", "family": "amorphous insulators on GaN and silicon carbide", "design": {"channel": "4H-SiC", "host": "Ta", "guest": "Sm", "share": 0.5, "nitrogen": 0}, "what": "one periodic stack of amorphous SmTaO₄ and 4H-SiC(0001), with two interfaces", "formula": "Sm15Ta15C120H24O72Si120", "method": "Quenched from the melt with the learned potential PET-MAD, and partly relaxed in r²SCAN (our DFT code) with the channel's inner planes held. The barriers use this stack's line-up, HSE06 edges for the channel, and dielectric-dependent PBE0 edges for the vibrating glass. The channel is two mirrored halves, whose backs are capped with hydrogen and face each other across a gap.", "check_against_measurements": {"summary": "Barriers for holes were compared with 18 photoemission values from three groups, mostly of simple oxides on GaN. A change of insulator within one group's values was 0.63 eV off, against 1.03 eV for predicting no change, but among the metal oxides alone it was hardly better than predicting no change. Barriers for electrons failed the same check (1.6 eV off, no better than no change), and oxynitrides, the interface's own dipole and the other properties are unchecked.", "properties": {"barrier for holes": {"bar": "missed, with an error in a change of 0.63 eV, where 0.5 was allowed and predicting no change gives 1.03", "least_change_taken_as_resolved": "0.65 eV"}}, "failed": {"barrier for electrons": "an error in a change of 1.63 eV, against a bar of 0.50 and 1.60 for predicting no change"}}, "known_limit": "Against 12 measured cases on GaN and SiC, ten of this method's conduction edges were within about 0.8 eV, as often high as low. MgO's was about 3 eV too low, and that of an oxide of Al and Ti 1.5 eV too high. So a change in the barrier for electrons between insulators was no better than predicting none. Where our DFT code holds a lanthanide's 4f shell in the core, it uses pslibrary's PAW files with an added f projector. That projector was set by agreement with VASP, so a repeat in VASP isn't wholly independent.", "caveats": ["The learned potential treated Sm as Y. DFT has Sm with its 4f shell in the core, so the edges leave out any 4f levels.", "By our own rule, a cell is partly crystallised if its cations' strongest Bragg peak is over half a perfect crystal's. Glassy ones have 0.15 to 0.4 of it, and some lie between.", "The hybrid's gaps of these glasses can miss those of real films by about 2 eV either way. Silica's is 9.9 eV against a measured 8.9 (Afanas'ev and Stesmans, 2000), and MgO's barriers on GaN are 2.3 eV for holes and 0.1 for electrons, against a measured 1.2 and 2.8 (Supardan and colleagues, 2019)."], "quench_ps": 13.8, "partly_crystallised": false, "strongest_bragg_peak_of_the_cations": 0.305, "barriers_ev": {"electrons": 0.465, "holes": 2.149}, "r2scan_gap_at_one_k_point_ev": 2.312, "largest_force_left_ev_angstrom": 0.457, "structure_from_learned_potential": {"lattice_angstrom": [[9.228, 5.328, 0.0], [-9.228, 5.328, 0.0], [0.0, 0.0, 44.487]], "sites_fractional": [["Si", 0.0016, 0.5033, 0.6156], ["Si", 0.1676, 0.8393, 0.6178], ["Si", 0.0009, 0.9995, 0.6154], ["Si", 0.1674, 0.3428, 0.6162], ["Si", 0.3322, 0.6696, 0.6179], ["Si", 0.3372, 0.1722, 0.6148], ["Si", 0.5037, 0.4994, 0.6168], ["Si", 0.6669, 0.8323, 0.6157], ["Si", 0.5059, 0.0022, 0.616], ["Si", 0.6649, 0.3326, 0.6158], ["Si", 0.8356, 0.6688, 0.6169], ["Si", 0.8363, 0.1686, 0.6133], ["C", 0.1683, 0.6714, 0.6026], ["C", 0.3375, 0.0034, 0.6027], ["C", 0.1673, 0.1718, 0.6026], ["C", 0.337, 0.5048, 0.603], ["C", 0.5, 0.8332, 0.6024], ["C", 0.502, 0.3359, 0.6007], ["C", 0.6677, 0.6672, 0.6022], ["C", 0.8335, 0.9988, 0.6013], ["C", 0.6684, 0.1682, 0.6012], ["C", 0.8331, 0.5002, 0.6026], ["C", 0.0019, 0.8348, 0.6016], ["C", 0.0014, 0.3369, 0.601], ["Si", 0.1671, 0.6679, 0.56], ["Si", 0.334, 0.0002, 0.5598], ["Si", 0.1667, 0.1678, 0.5597], ["Si", 0.3341, 0.5011, 0.56], ["Si", 0.4994, 0.8327, 0.5597], ["Si", 0.5004, 0.334, 0.559], ["Si", 0.6667, 0.6667, 0.5597], ["Si", 0.8331, 0.999, 0.5591], ["Si", 0.6664, 0.1669, 0.5591], ["Si", 0.8332, 0.5001, 0.5599], ["Si", 0.0004, 0.8333, 0.5596], ["Si", 0.0005, 0.3342, 0.559], ["C", 0.1667, 0.5, 0.5454], ["C", 0.3333, 0.8333, 0.5454], ["C", 0.1667, 1.0, 0.5454], ["C", 0.3333, 0.3333, 0.5454], ["C", 0.5, 0.6667, 0.5454], ["C", 0.5, 0.1667, 0.5454], ["C", 0.6667, 0.5, 0.5454], ["C", 0.8333, 0.8333, 0.5454], ["C", 0.6667, 1.0, 0.5454], ["C", 0.8333, 0.3333, 0.5454], ["C", 0.0, 0.6667, 0.5454], ["C", 0.0, 0.1667, 0.5454], ["Si", 0.1667, 0.5, 0.5028], ["Si", 0.3333, 0.8333, 0.5028], ["Si", 0.1667, 1.0, 0.5028], ["Si", 0.3333, 0.3333, 0.5028], ["Si", 0.5, 0.6667, 0.5028], ["Si", 0.5, 0.1667, 0.5028], ["Si", 0.6667, 0.5, 0.5028], ["Si", 0.8333, 0.8333, 0.5028], ["Si", 0.6667, 1.0, 0.5028], ["Si", 0.8333, 0.3333, 0.5028], ["Si", 0.0, 0.6667, 0.5028], ["Si", 0.0, 0.1667, 0.5028], ["C", 0.1667, 0.6667, 0.4886], ["C", 0.3333, 0.0, 0.4886], ["C", 0.1667, 0.1667, 0.4886], ["C", 0.3333, 0.5, 0.4886], ["C", 0.5, 0.8333, 0.4886], ["C", 0.5, 0.3333, 0.4886], ["C", 0.6667, 0.6667, 0.4886], ["C", 0.8333, 0.0, 0.4886], ["C", 0.6667, 0.1667, 0.4886], ["C", 0.8333, 0.5, 0.4886], ["C", 0.0, 0.8333, 0.4886], ["C", 0.0, 0.3333, 0.4886], ["Si", 0.1667, 0.6667, 0.4462], ["Si", 0.3333, 0.0, 0.4462], ["Si", 0.1667, 0.1667, 0.4462], ["Si", 0.3333, 0.5, 0.4462], ["Si", 0.5, 0.8333, 0.4462], ["Si", 0.5, 0.3333, 0.4462], ["Si", 0.6667, 0.6667, 0.4462], ["Si", 0.8333, 0.0, 0.4462], ["Si", 0.6667, 0.1667, 0.4462], ["Si", 0.8333, 0.5, 0.4462], ["Si", 0.0, 0.8333, 0.4462], ["Si", 0.0, 0.3333, 0.4462], ["C", 1.0, 0.5, 0.4322], ["C", 0.1667, 0.8333, 0.4322], ["C", 0.0, 0.0, 0.4322], ["C", 0.1667, 0.3333, 0.4322], ["C", 0.3333, 0.6667, 0.4322], ["C", 0.3333, 0.1667, 0.4322], ["C", 0.5, 0.5, 0.4322], ["C", 0.6667, 0.8333, 0.4322], ["C", 0.5, 1.0, 0.4322], ["C", 0.6667, 0.3333, 0.4322], ["C", 0.8333, 0.6667, 0.4322], ["C", 0.8333, 0.1667, 0.4322], ["Si", 1.0, 0.5, 0.3896], ["Si", 0.1667, 0.8333, 0.3896], ["Si", 0.0, 0.0, 0.3896], ["Si", 0.1667, 0.3333, 0.3896], ["Si", 0.3333, 0.6667, 0.3896], ["Si", 0.3333, 0.1667, 0.3896], ["Si", 0.5, 0.5, 0.3896], ["Si", 0.6667, 0.8333, 0.3896], ["Si", 0.5, 1.0, 0.3896], ["Si", 0.6667, 0.3333, 0.3896], ["Si", 0.8333, 0.6667, 0.3896], ["Si", 0.8333, 0.1667, 0.3896], ["C", 0.1667, 0.6667, 0.3754], ["C", 0.3333, 0.0, 0.3754], ["C", 0.1667, 0.1667, 0.3754], ["C", 0.3333, 0.5, 0.3754], ["C", 0.5, 0.8333, 0.3754], ["C", 0.5, 0.3333, 0.3754], ["C", 0.6667, 0.6667, 0.3754], ["C", 0.8333, 0.0, 0.3754], ["C", 0.6667, 0.1667, 0.3754], ["C", 0.8333, 0.5, 0.3754], ["C", 0.0, 0.8333, 0.3754], ["C", 0.0, 0.3333, 0.3754], ["H", 0.1667, 0.6667, 0.3514], ["H", 0.3333, 0.0, 0.3514], ["H", 0.1667, 0.1667, 0.3514], ["H", 0.3333, 0.5, 0.3514], ["H", 0.5, 0.8333, 0.3514], ["H", 0.5, 0.3333, 0.3514], ["H", 0.6667, 0.6667, 0.3514], ["H", 0.8333, 0.0, 0.3514], ["H", 0.6667, 0.1667, 0.3514], ["H", 0.8333, 0.5, 0.3514], ["H", 0.0, 0.8333, 0.3514], ["H", 0.0, 0.3333, 0.3514], ["Si", 0.9966, 0.5013, 0.0021], ["Si", 0.1643, 0.8388, 0.9999], ["Si", 0.9953, 0.0033, 0.9994], ["Si", 0.1678, 0.3393, 0.0001], ["Si", 0.3329, 0.6721, 0.0016], ["Si", 0.3288, 0.1705, 0.9981], ["Si", 0.5066, 0.5095, 0.9986], ["Si", 0.6674, 0.8373, 0.9985], ["Si", 0.4973, 0.0029, 0.0001], ["Si", 0.6626, 0.3341, 0.0004], ["Si", 0.8342, 0.6707, 0.0006], ["Si", 0.8319, 0.1724, 0.9985], ["C", 0.1642, 0.6703, 0.0142], ["C", 0.3316, 0.005, 0.0136], ["C", 0.1649, 0.1711, 0.0134], ["C", 0.3359, 0.5053, 0.0135], ["C", 0.4995, 0.837, 0.0137], ["C", 0.4971, 0.3367, 0.0129], ["C", 0.6677, 0.6717, 0.0145], ["C", 0.8309, 0.0055, 0.0134], ["C", 0.6645, 0.1682, 0.0138], ["C", 0.8306, 0.5002, 0.0145], ["C", 0.0004, 0.8385, 0.0144], ["C", 0.0001, 0.336, 0.0142], ["Si", 0.1662, 0.6675, 0.0569], ["Si", 0.3329, 0.0013, 0.0563], ["Si", 0.1664, 0.1674, 0.0561], ["Si", 0.3343, 0.5009, 0.0564], ["Si", 0.5004, 0.834, 0.0564], ["Si", 0.4993, 0.3339, 0.056], ["Si", 0.6667, 0.6676, 0.0564], ["Si", 0.8327, 0.0009, 0.056], ["Si", 0.6663, 0.1665, 0.0564], ["Si", 0.8326, 0.4998, 0.0569], ["Si", 0.0002, 0.8345, 0.0565], ["Si", 0.9998, 0.333, 0.0567], ["C", 0.1667, 0.5, 0.0706], ["C", 0.3333, 0.8333, 0.0706], ["C", 0.1667, 1.0, 0.0706], ["C", 0.3333, 0.3333, 0.0706], ["C", 0.5, 0.6667, 0.0706], ["C", 0.5, 0.1667, 0.0706], ["C", 0.6667, 0.5, 0.0706], ["C", 0.8333, 0.8333, 0.0706], ["C", 0.6667, 1.0, 0.0706], ["C", 0.8333, 0.3333, 0.0706], ["C", 0.0, 0.6667, 0.0706], ["C", 0.0, 0.1667, 0.0706], ["Si", 0.1667, 0.5, 0.1132], ["Si", 0.3333, 0.8333, 0.1132], ["Si", 0.1667, 1.0, 0.1132], ["Si", 0.3333, 0.3333, 0.1132], ["Si", 0.5, 0.6667, 0.1132], ["Si", 0.5, 0.1667, 0.1132], ["Si", 0.6667, 0.5, 0.1132], ["Si", 0.8333, 0.8333, 0.1132], ["Si", 0.6667, 1.0, 0.1132], ["Si", 0.8333, 0.3333, 0.1132], ["Si", 0.0, 0.6667, 0.1132], ["Si", 0.0, 0.1667, 0.1132], ["C", 0.1667, 0.6667, 0.1274], ["C", 0.3333, 0.0, 0.1274], ["C", 0.1667, 0.1667, 0.1274], ["C", 0.3333, 0.5, 0.1274], ["C", 0.5, 0.8333, 0.1274], ["C", 0.5, 0.3333, 0.1274], ["C", 0.6667, 0.6667, 0.1274], ["C", 0.8333, 0.0, 0.1274], ["C", 0.6667, 0.1667, 0.1274], ["C", 0.8333, 0.5, 0.1274], ["C", 0.0, 0.8333, 0.1274], ["C", 0.0, 0.3333, 0.1274], ["Si", 0.1667, 0.6667, 0.1698], ["Si", 0.3333, 0.0, 0.1698], ["Si", 0.1667, 0.1667, 0.1698], ["Si", 0.3333, 0.5, 0.1698], ["Si", 0.5, 0.8333, 0.1698], ["Si", 0.5, 0.3333, 0.1698], ["Si", 0.6667, 0.6667, 0.1698], ["Si", 0.8333, 0.0, 0.1698], ["Si", 0.6667, 0.1667, 0.1698], ["Si", 0.8333, 0.5, 0.1698], ["Si", 0.0, 0.8333, 0.1698], ["Si", 0.0, 0.3333, 0.1698], ["C", 1.0, 0.5, 0.1838], ["C", 0.1667, 0.8333, 0.1838], ["C", 0.0, 0.0, 0.1838], ["C", 0.1667, 0.3333, 0.1838], ["C", 0.3333, 0.6667, 0.1838], ["C", 0.3333, 0.1667, 0.1838], ["C", 0.5, 0.5, 0.1838], ["C", 0.6667, 0.8333, 0.1838], ["C", 0.5, 1.0, 0.1838], ["C", 0.6667, 0.3333, 0.1838], ["C", 0.8333, 0.6667, 0.1838], ["C", 0.8333, 0.1667, 0.1838], ["Si", 1.0, 0.5, 0.2264], ["Si", 0.1667, 0.8333, 0.2264], ["Si", 0.0, 0.0, 0.2264], ["Si", 0.1667, 0.3333, 0.2264], ["Si", 0.3333, 0.6667, 0.2264], ["Si", 0.3333, 0.1667, 0.2264], ["Si", 0.5, 0.5, 0.2264], ["Si", 0.6667, 0.8333, 0.2264], ["Si", 0.5, 1.0, 0.2264], ["Si", 0.6667, 0.3333, 0.2264], ["Si", 0.8333, 0.6667, 0.2264], ["Si", 0.8333, 0.1667, 0.2264], ["C", 0.1667, 0.6667, 0.2406], ["C", 0.3333, 0.0, 0.2406], ["C", 0.1667, 0.1667, 0.2406], ["C", 0.3333, 0.5, 0.2406], ["C", 0.5, 0.8333, 0.2406], ["C", 0.5, 0.3333, 0.2406], ["C", 0.6667, 0.6667, 0.2406], ["C", 0.8333, 0.0, 0.2406], ["C", 0.6667, 0.1667, 0.2406], ["C", 0.8333, 0.5, 0.2406], ["C", 0.0, 0.8333, 0.2406], ["C", 0.0, 0.3333, 0.2406], ["H", 0.1667, 0.6667, 0.2646], ["H", 0.3333, 0.0, 0.2646], ["H", 0.1667, 0.1667, 0.2646], ["H", 0.3333, 0.5, 0.2646], ["H", 0.5, 0.8333, 0.2646], ["H", 0.5, 0.3333, 0.2646], ["H", 0.6667, 0.6667, 0.2646], ["H", 0.8333, 0.0, 0.2646], ["H", 0.6667, 0.1667, 0.2646], ["H", 0.8333, 0.5, 0.2646], ["H", 0.0, 0.8333, 0.2646], ["H", 0.0, 0.3333, 0.2646], ["O", 0.0053, 0.372, 0.9097], ["Ta", 0.5124, 0.4498, 0.7986], ["Ta", 0.3345, 0.8747, 0.9348], ["O", 0.0816, 0.1599, 0.7675], ["Sm", 0.3384, 0.8771, 0.6868], ["Sm", 0.9801, 0.6616, 0.8868], ["O", 0.6661, 0.8332, 0.9625], ["Sm", 0.2705, 0.0684, 0.7516], ["O", 0.1764, 0.8476, 0.9625], ["O", 0.7497, 0.9614, 0.7566], ["O", 0.149, 0.6791, 0.7015], ["Ta", 0.5037, 0.2933, 0.684], ["O", 0.0193, 0.2407, 0.8467], ["O", 0.2982, 0.5023, 0.9111], ["O", 0.6838, 0.2185, 0.903], ["O", 0.8316, 0.1566, 0.6499], ["O", 0.7231, 0.5794, 0.7984], ["O", 0.935, 0.8164, 0.9069], ["O", 0.3827, 0.3526, 0.7038], ["O", 0.6394, 0.314, 0.6521], ["Ta", 0.7774, 0.3227, 0.7322], ["O", 0.5168, 0.5181, 0.9615], ["O", 0.5112, 0.351, 0.8922], ["O", 0.8899, 0.2411, 0.7552], ["O", 0.7325, 0.1752, 0.8112], ["O", 0.0966, 0.0341, 0.7178], ["O", 0.3257, 0.6702, 0.6553], ["O", 0.5256, 0.0961, 0.8558], ["O", 0.9129, 0.8963, 0.801], ["Sm", 0.3827, 0.3531, 0.93], ["O", 0.7297, 0.7123, 0.7129], ["O", 0.3072, 0.555, 0.7071], ["Sm", 0.9048, 0.0963, 0.8079], ["O", 0.0343, 0.791, 0.8463], ["O", 0.8397, 0.6698, 0.9651], ["O", 0.0152, 0.5011, 0.652], ["O", 0.8559, 0.0052, 0.6989], ["O", 0.4595, 0.8282, 0.9107], ["Ta", 0.4192, 0.6822, 0.8835], ["O", 0.312, 0.6727, 0.9636], ["Ta", 0.0444, 0.8233, 0.8053], ["O", 0.0057, 0.9995, 0.652], ["O", 0.8405, 0.4632, 0.7623], ["O", 0.4795, 0.9928, 0.963], ["O", 0.5459, 0.8751, 0.7083], ["O", 0.1737, 0.6754, 0.9148], ["O", 0.1804, 0.3683, 0.9625], ["O", 0.226, 0.5275, 0.8601], ["O", 0.8319, 0.201, 0.9622], ["O", 0.3487, 0.8939, 0.7417], ["Sm", 0.075, 0.6248, 0.7502], ["O", 0.406, 0.1108, 0.7025], ["O", 0.8387, 0.6757, 0.6528], ["Ta", 0.5874, 0.9989, 0.8292], ["O", 0.1742, 0.857, 0.6541], ["O", 0.8131, 0.4445, 0.86], ["Sm", 0.1098, 0.0042, 0.9267], ["O", 0.5265, 0.9979, 0.6532], ["Ta", 0.1618, 0.5186, 0.9401], ["Sm", 0.1661, 0.1847, 0.679], ["O", 0.8293, 0.5029, 0.9186], ["Sm", 0.2914, 0.417, 0.7464], ["O", 0.5719, 0.3406, 0.8277], ["Sm", 0.2842, 0.6318, 0.8126], ["Ta", 0.9523, 0.1259, 0.7359], ["O", 0.7191, 0.1597, 0.7037], ["Sm", 0.8142, 0.4376, 0.8107], ["O", 0.5197, 0.5752, 0.7645], ["O", 0.0844, 0.2917, 0.7113], ["Sm", 0.5273, 0.6445, 0.6881], ["O", 0.9563, 0.4369, 0.7119], ["O", 0.6003, 0.1484, 0.7545], ["O", 0.061, 0.6376, 0.8027], ["O", 0.5116, 0.4902, 0.6535], ["O", 0.2988, 0.9852, 0.9098], ["O", 0.3435, 0.1893, 0.6515], ["O", 0.3159, 0.1734, 0.9611], ["Ta", 0.1171, 0.34, 0.88], ["O", 0.9988, 0.4916, 0.9639], ["Ta", 0.7056, 0.0183, 0.6779], ["Ta", 0.1297, 0.5013, 0.6854], ["O", 0.2151, 0.5446, 0.7689], ["Sm", 0.7596, 0.7426, 0.7619], ["Ta", 0.617, 0.2962, 0.8694], ["Ta", 0.7952, 0.3298, 0.935], ["O", 0.6611, 0.3266, 0.9633], ["O", 0.3914, 0.2925, 0.7724], ["O", 0.9968, 0.7782, 0.7585], ["O", 0.9907, 0.004, 0.9634], ["O", 0.3967, 0.4999, 0.8198], ["O", 0.1614, 0.3606, 0.6533], ["Sm", 0.9313, 0.8246, 0.6882], ["O", 0.7281, 0.9614, 0.8398], ["O", 0.2257, 0.9725, 0.7965], ["O", 0.6584, 0.3834, 0.7123], ["O", 0.6634, 0.8356, 0.6535], ["Sm", 0.7277, 0.7173, 0.9329], ["O", 0.4355, 0.7928, 0.8478], ["Ta", 0.5482, 0.9578, 0.7506], ["O", 0.4949, 0.8842, 0.7913], ["O", 0.5751, 0.6631, 0.8886], ["O", 0.174, 0.2192, 0.8992]]}, "structure_after_r2scan": {"lattice_angstrom": [[9.228, 5.328, 0.0], [-9.228, 5.328, 0.0], [0.0, 0.0, 44.487]], "sites_fractional": [["Si", 0.9991, 0.501, 0.6143], ["Si", 0.1663, 0.8352, 0.6168], ["Si", 0.9954, 0.9901, 0.6156], ["Si", 0.1648, 0.3373, 0.6164], ["Si", 0.3293, 0.6647, 0.6172], ["Si", 0.3382, 0.1688, 0.6143], ["Si", 0.5016, 0.4947, 0.6159], ["Si", 0.6644, 0.8279, 0.6149], ["Si", 0.5049, 0.9989, 0.6158], ["Si", 0.6644, 0.33, 0.6154], ["Si", 0.8309, 0.6626, 0.6158], ["Si", 0.8336, 0.1655, 0.6139], ["C", 0.1671, 0.6684, 0.6019], ["C", 0.3365, 0.9999, 0.6025], ["C", 0.1649, 0.1661, 0.6036], ["C", 0.3339, 0.4998, 0.603], ["C", 0.4977, 0.8293, 0.6022], ["C", 0.5013, 0.3323, 0.6001], ["C", 0.6651, 0.6638, 0.6015], ["C", 0.8318, 0.9964, 0.6016], ["C", 0.6674, 0.1654, 0.6013], ["C", 0.831, 0.4966, 0.6016], ["C", 0.9993, 0.8291, 0.6012], ["C", 0.9995, 0.333, 0.6013], ["Si", 0.167, 0.6676, 0.5596], ["Si", 0.3341, 0.9997, 0.5597], ["Si", 0.1661, 0.1669, 0.5599], ["Si", 0.3335, 0.5002, 0.5599], ["Si", 0.4989, 0.8321, 0.5596], ["Si", 0.5005, 0.3334, 0.5587], ["Si", 0.6662, 0.6661, 0.5593], ["Si", 0.8329, 0.9988, 0.5592], ["Si", 0.6664, 0.1665, 0.5591], ["Si", 0.8327, 0.4993, 0.5594], ["Si", 0.9998, 0.8322, 0.5593], ["Si", 0.0, 0.3333, 0.5591], ["C", 0.1667, 0.5, 0.5454], ["C", 0.3333, 0.8333, 0.5454], ["C", 0.1667, 1.0, 0.5454], ["C", 0.3333, 0.3333, 0.5454], ["C", 0.5, 0.6667, 0.5454], ["C", 0.5, 0.1667, 0.5454], ["C", 0.6667, 0.5, 0.5454], ["C", 0.8333, 0.8333, 0.5454], ["C", 0.6667, 1.0, 0.5454], ["C", 0.8333, 0.3333, 0.5454], ["C", 0.0, 0.6667, 0.5454], ["C", 0.0, 0.1667, 0.5454], ["Si", 0.1667, 0.5, 0.5028], ["Si", 0.3333, 0.8333, 0.5028], ["Si", 0.1667, 1.0, 0.5028], ["Si", 0.3333, 0.3333, 0.5028], ["Si", 0.5, 0.6667, 0.5028], ["Si", 0.5, 0.1667, 0.5028], ["Si", 0.6667, 0.5, 0.5028], ["Si", 0.8333, 0.8333, 0.5028], ["Si", 0.6667, 1.0, 0.5028], ["Si", 0.8333, 0.3333, 0.5028], ["Si", 0.0, 0.6667, 0.5028], ["Si", 0.0, 0.1667, 0.5028], ["C", 0.1667, 0.6667, 0.4886], ["C", 0.3333, 0.0, 0.4886], ["C", 0.1667, 0.1667, 0.4886], ["C", 0.3333, 0.5, 0.4886], ["C", 0.5, 0.8333, 0.4886], ["C", 0.5, 0.3333, 0.4886], ["C", 0.6667, 0.6667, 0.4886], ["C", 0.8333, 0.0, 0.4886], ["C", 0.6667, 0.1667, 0.4886], ["C", 0.8333, 0.5, 0.4886], ["C", 0.0, 0.8333, 0.4886], ["C", 0.0, 0.3333, 0.4886], ["Si", 0.1667, 0.6667, 0.4462], ["Si", 0.3333, 0.0, 0.4462], ["Si", 0.1667, 0.1667, 0.4462], ["Si", 0.3333, 0.5, 0.4462], ["Si", 0.5, 0.8333, 0.4462], ["Si", 0.5, 0.3333, 0.4462], ["Si", 0.6667, 0.6667, 0.4462], ["Si", 0.8333, 0.0, 0.4462], ["Si", 0.6667, 0.1667, 0.4462], ["Si", 0.8333, 0.5, 0.4462], ["Si", 0.0, 0.8333, 0.4462], ["Si", 0.0, 0.3333, 0.4462], ["C", 1.0, 0.5, 0.4322], ["C", 0.1667, 0.8333, 0.4322], ["C", 0.0, 0.0, 0.4322], ["C", 0.1667, 0.3333, 0.4322], ["C", 0.3333, 0.6667, 0.4322], ["C", 0.3333, 0.1667, 0.4322], ["C", 0.5, 0.5, 0.4322], ["C", 0.6667, 0.8333, 0.4322], ["C", 0.5, 1.0, 0.4322], ["C", 0.6667, 0.3333, 0.4322], ["C", 0.8333, 0.6667, 0.4322], ["C", 0.8333, 0.1667, 0.4322], ["Si", 1.0, 0.5, 0.3896], ["Si", 0.1667, 0.8333, 0.3896], ["Si", 0.0, 0.0, 0.3896], ["Si", 0.1667, 0.3333, 0.3896], ["Si", 0.3333, 0.6667, 0.3896], ["Si", 0.3333, 0.1667, 0.3896], ["Si", 0.5, 0.5, 0.3896], ["Si", 0.6667, 0.8333, 0.3896], ["Si", 0.5, 1.0, 0.3896], ["Si", 0.6667, 0.3333, 0.3896], ["Si", 0.8333, 0.6667, 0.3896], ["Si", 0.8333, 0.1667, 0.3896], ["C", 0.1667, 0.6667, 0.3754], ["C", 0.3333, 0.0, 0.3754], ["C", 0.1667, 0.1667, 0.3754], ["C", 0.3333, 0.5, 0.3754], ["C", 0.5, 0.8333, 0.3754], ["C", 0.5, 0.3333, 0.3754], ["C", 0.6667, 0.6667, 0.3754], ["C", 0.8333, 0.0, 0.3754], ["C", 0.6667, 0.1667, 0.3754], ["C", 0.8333, 0.5, 0.3754], ["C", 0.0, 0.8333, 0.3754], ["C", 0.0, 0.3333, 0.3754], ["H", 0.1667, 0.6667, 0.3514], ["H", 0.3333, 0.0, 0.3514], ["H", 0.1667, 0.1667, 0.3514], ["H", 0.3333, 0.5, 0.3514], ["H", 0.5, 0.8333, 0.3514], ["H", 0.5, 0.3333, 0.3514], ["H", 0.6667, 0.6667, 0.3514], ["H", 0.8333, 0.0, 0.3514], ["H", 0.6667, 0.1667, 0.3514], ["H", 0.8333, 0.5, 0.3514], ["H", 0.0, 0.8333, 0.3514], ["H", 0.0, 0.3333, 0.3514], ["Si", 0.9968, 0.499, 0.0022], ["Si", 0.1666, 0.8362, 0.9998], ["Si", 0.9946, 0.9989, 0.9993], ["Si", 0.1676, 0.336, 0.0015], ["Si", 0.3335, 0.6692, 0.0026], ["Si", 0.3303, 0.1689, 0.9987], ["Si", 0.5067, 0.5078, 0.9992], ["Si", 0.6668, 0.8366, 0.9998], ["Si", 0.4988, 0.0007, 0.0011], ["Si", 0.6625, 0.3309, 0.0008], ["Si", 0.8342, 0.6673, 0.0006], ["Si", 0.8331, 0.1693, 0.9999], ["C", 0.1644, 0.6679, 0.0143], ["C", 0.3325, 0.0031, 0.0138], ["C", 0.1643, 0.1672, 0.0135], ["C", 0.3363, 0.5029, 0.0142], ["C", 0.499, 0.8348, 0.0147], ["C", 0.4981, 0.3352, 0.0132], ["C", 0.6688, 0.6705, 0.0147], ["C", 0.8323, 0.0033, 0.0141], ["C", 0.6653, 0.1663, 0.0144], ["C", 0.8307, 0.4976, 0.0145], ["C", 0.0013, 0.8353, 0.0141], ["C", 0.0005, 0.3345, 0.0149], ["Si", 0.1658, 0.6671, 0.0569], ["Si", 0.3329, 0.0008, 0.0564], ["Si", 0.166, 0.1663, 0.0562], ["Si", 0.3345, 0.5006, 0.0567], ["Si", 0.5002, 0.8335, 0.0569], ["Si", 0.4995, 0.3336, 0.0561], ["Si", 0.667, 0.6674, 0.0565], ["Si", 0.8332, 0.0005, 0.0563], ["Si", 0.6663, 0.1662, 0.0567], ["Si", 0.8326, 0.4993, 0.0568], ["Si", 0.0005, 0.834, 0.0563], ["Si", 0.9998, 0.3329, 0.057], ["C", 0.1667, 0.5, 0.0706], ["C", 0.3333, 0.8333, 0.0706], ["C", 0.1667, 1.0, 0.0706], ["C", 0.3333, 0.3333, 0.0706], ["C", 0.5, 0.6667, 0.0706], ["C", 0.5, 0.1667, 0.0706], ["C", 0.6667, 0.5, 0.0706], ["C", 0.8333, 0.8333, 0.0706], ["C", 0.6667, 1.0, 0.0706], ["C", 0.8333, 0.3333, 0.0706], ["C", 0.0, 0.6667, 0.0706], ["C", 0.0, 0.1667, 0.0706], ["Si", 0.1667, 0.5, 0.1132], ["Si", 0.3333, 0.8333, 0.1132], ["Si", 0.1667, 1.0, 0.1132], ["Si", 0.3333, 0.3333, 0.1132], ["Si", 0.5, 0.6667, 0.1132], ["Si", 0.5, 0.1667, 0.1132], ["Si", 0.6667, 0.5, 0.1132], ["Si", 0.8333, 0.8333, 0.1132], ["Si", 0.6667, 1.0, 0.1132], ["Si", 0.8333, 0.3333, 0.1132], ["Si", 0.0, 0.6667, 0.1132], ["Si", 0.0, 0.1667, 0.1132], ["C", 0.1667, 0.6667, 0.1274], ["C", 0.3333, 0.0, 0.1274], ["C", 0.1667, 0.1667, 0.1274], ["C", 0.3333, 0.5, 0.1274], ["C", 0.5, 0.8333, 0.1274], ["C", 0.5, 0.3333, 0.1274], ["C", 0.6667, 0.6667, 0.1274], ["C", 0.8333, 0.0, 0.1274], ["C", 0.6667, 0.1667, 0.1274], ["C", 0.8333, 0.5, 0.1274], ["C", 0.0, 0.8333, 0.1274], ["C", 0.0, 0.3333, 0.1274], ["Si", 0.1667, 0.6667, 0.1698], ["Si", 0.3333, 0.0, 0.1698], ["Si", 0.1667, 0.1667, 0.1698], ["Si", 0.3333, 0.5, 0.1698], ["Si", 0.5, 0.8333, 0.1698], ["Si", 0.5, 0.3333, 0.1698], ["Si", 0.6667, 0.6667, 0.1698], ["Si", 0.8333, 0.0, 0.1698], ["Si", 0.6667, 0.1667, 0.1698], ["Si", 0.8333, 0.5, 0.1698], ["Si", 0.0, 0.8333, 0.1698], ["Si", 0.0, 0.3333, 0.1698], ["C", 1.0, 0.5, 0.1838], ["C", 0.1667, 0.8333, 0.1838], ["C", 0.0, 0.0, 0.1838], ["C", 0.1667, 0.3333, 0.1838], ["C", 0.3333, 0.6667, 0.1838], ["C", 0.3333, 0.1667, 0.1838], ["C", 0.5, 0.5, 0.1838], ["C", 0.6667, 0.8333, 0.1838], ["C", 0.5, 1.0, 0.1838], ["C", 0.6667, 0.3333, 0.1838], ["C", 0.8333, 0.6667, 0.1838], ["C", 0.8333, 0.1667, 0.1838], ["Si", 1.0, 0.5, 0.2264], ["Si", 0.1667, 0.8333, 0.2264], ["Si", 0.0, 0.0, 0.2264], ["Si", 0.1667, 0.3333, 0.2264], ["Si", 0.3333, 0.6667, 0.2264], ["Si", 0.3333, 0.1667, 0.2264], ["Si", 0.5, 0.5, 0.2264], ["Si", 0.6667, 0.8333, 0.2264], ["Si", 0.5, 1.0, 0.2264], ["Si", 0.6667, 0.3333, 0.2264], ["Si", 0.8333, 0.6667, 0.2264], ["Si", 0.8333, 0.1667, 0.2264], ["C", 0.1667, 0.6667, 0.2406], ["C", 0.3333, 0.0, 0.2406], ["C", 0.1667, 0.1667, 0.2406], ["C", 0.3333, 0.5, 0.2406], ["C", 0.5, 0.8333, 0.2406], ["C", 0.5, 0.3333, 0.2406], ["C", 0.6667, 0.6667, 0.2406], ["C", 0.8333, 0.0, 0.2406], ["C", 0.6667, 0.1667, 0.2406], ["C", 0.8333, 0.5, 0.2406], ["C", 0.0, 0.8333, 0.2406], ["C", 0.0, 0.3333, 0.2406], ["H", 0.1667, 0.6667, 0.2646], ["H", 0.3333, 0.0, 0.2646], ["H", 0.1667, 0.1667, 0.2646], ["H", 0.3333, 0.5, 0.2646], ["H", 0.5, 0.8333, 0.2646], ["H", 0.5, 0.3333, 0.2646], ["H", 0.6667, 0.6667, 0.2646], ["H", 0.8333, 0.0, 0.2646], ["H", 0.6667, 0.1667, 0.2646], ["H", 0.8333, 0.5, 0.2646], ["H", 0.0, 0.8333, 0.2646], ["H", 0.0, 0.3333, 0.2646], ["O", 0.0127, 0.37, 0.9106], ["Ta", 0.5199, 0.3999, 0.802], ["Ta", 0.3489, 0.8674, 0.9357], ["O", 0.0936, 0.1265, 0.7698], ["Sm", 0.3437, 0.8658, 0.6872], ["Sm", 0.9887, 0.6412, 0.8876], ["O", 0.6627, 0.8388, 0.964], ["Sm", 0.2592, 0.0264, 0.7533], ["O", 0.184, 0.8427, 0.9622], ["O", 0.7609, 0.9363, 0.756], ["O", 0.1222, 0.6686, 0.6998], ["Ta", 0.5081, 0.2882, 0.6836], ["O", 0.0228, 0.2269, 0.8502], ["O", 0.301, 0.4911, 0.9134], ["O", 0.6952, 0.1943, 0.9055], ["O", 0.8274, 0.1534, 0.651], ["O", 0.7261, 0.5285, 0.7973], ["O", 0.9449, 0.8055, 0.9065], ["O", 0.4184, 0.3774, 0.7047], ["O", 0.6446, 0.3129, 0.6519], ["Ta", 0.7898, 0.2969, 0.731], ["O", 0.5193, 0.5193, 0.9624], ["O", 0.5213, 0.3184, 0.8882], ["O", 0.8997, 0.2159, 0.7525], ["O", 0.762, 0.1422, 0.8121], ["O", 0.0778, 0.9923, 0.7179], ["O", 0.3164, 0.6596, 0.6549], ["O", 0.5511, 0.0635, 0.8568], ["O", 0.9242, 0.8548, 0.8032], ["Sm", 0.4145, 0.3516, 0.928], ["O", 0.7437, 0.6844, 0.7147], ["O", 0.2883, 0.55, 0.7102], ["Sm", 0.9334, 0.067, 0.8122], ["O", 0.0669, 0.7927, 0.8496], ["O", 0.8383, 0.6609, 0.9651], ["O", 0.0109, 0.5034, 0.6506], ["O", 0.86, 0.0089, 0.6984], ["O", 0.4786, 0.8216, 0.9128], ["Ta", 0.4208, 0.669, 0.8859], ["O", 0.3144, 0.6679, 0.9647], ["Ta", 0.0707, 0.8003, 0.8085], ["O", 0.9907, 0.9726, 0.652], ["O", 0.865, 0.452, 0.7576], ["O", 0.4864, 0.9906, 0.9641], ["O", 0.5514, 0.8452, 0.7073], ["O", 0.1947, 0.6708, 0.9143], ["O", 0.1772, 0.3621, 0.9643], ["O", 0.245, 0.5149, 0.8604], ["O", 0.8355, 0.1955, 0.9636], ["O", 0.3683, 0.8789, 0.7414], ["Sm", 0.1107, 0.614, 0.7513], ["O", 0.3879, 0.1052, 0.7024], ["O", 0.8221, 0.6556, 0.6516], ["Ta", 0.6055, 0.9678, 0.8283], ["O", 0.1716, 0.8495, 0.6535], ["O", 0.8277, 0.4139, 0.8591], ["Sm", 0.1228, 0.9982, 0.927], ["O", 0.5267, 0.9935, 0.6529], ["Ta", 0.1658, 0.5088, 0.9415], ["Sm", 0.1581, 0.1515, 0.678], ["O", 0.8142, 0.4817, 0.9178], ["Sm", 0.2923, 0.3843, 0.7479], ["O", 0.585, 0.2906, 0.8265], ["Sm", 0.3596, 0.603, 0.8112], ["Ta", 0.962, 0.089, 0.7372], ["O", 0.6708, 0.1014, 0.7091], ["Sm", 0.8335, 0.3933, 0.8083], ["O", 0.5118, 0.5597, 0.7756], ["O", 0.1029, 0.2559, 0.7154], ["Sm", 0.5369, 0.6287, 0.6901], ["O", 0.9573, 0.3889, 0.7056], ["O", 0.6233, 0.1421, 0.7598], ["O", 0.0564, 0.6124, 0.8038], ["O", 0.5074, 0.4792, 0.6522], ["O", 0.3215, 0.9822, 0.9105], ["O", 0.3515, 0.1833, 0.651], ["O", 0.321, 0.1721, 0.9618], ["Ta", 0.1283, 0.3347, 0.8818], ["O", 0.999, 0.4885, 0.9637], ["Ta", 0.7066, 0.0013, 0.6772], ["Ta", 0.131, 0.4966, 0.6819], ["O", 0.2061, 0.4959, 0.7754], ["Sm", 0.7693, 0.7106, 0.7645], ["Ta", 0.6354, 0.2631, 0.8695], ["Ta", 0.797, 0.3193, 0.9365], ["O", 0.6579, 0.3179, 0.9635], ["O", 0.4012, 0.2652, 0.7724], ["O", 0.0424, 0.7817, 0.7593], ["O", 0.9844, 0.9906, 0.9632], ["O", 0.4103, 0.4346, 0.8287], ["O", 0.157, 0.3522, 0.6542], ["Sm", 0.9576, 0.7688, 0.6886], ["O", 0.7353, 0.9134, 0.8388], ["O", 0.253, 0.9521, 0.8006], ["O", 0.6662, 0.3526, 0.7111], ["O", 0.6584, 0.8264, 0.6528], ["Sm", 0.7361, 0.7314, 0.9332], ["O", 0.4519, 0.7749, 0.8491], ["Ta", 0.5735, 0.9546, 0.7484], ["O", 0.5181, 0.8664, 0.7896], ["O", 0.5666, 0.6325, 0.8909], ["O", 0.1881, 0.2165, 0.9002]]}, "definitions": "The barrier for holes is the channel's valence edge less the insulator's, and that for electrons is the insulator's conduction edge less the channel's. By our own rule, the glass's valence edge passes over one filled level for every 20 anions, which in oxides usually puts it 0.2 to 0.7 eV under the highest, and with nitrogen can put it further. Its conduction edge passes over up to as many empty levels that are spread over fewer than ten atoms.", "run_times": ["r²SCAN and HSE06 on the channel's crystal in our DFT code (8 atoms): 8 s on 16 vCPUs (Intel Xeon).", "melt, quench and vibrations of the glass with PET-MAD, 6 runs (96 atoms): 1,898 to 2,671 s each on 4 vCPUs (AMD EPYC, Intel Xeon).", "r²SCAN relaxation of the glass in our DFT code, 6 runs (96 atoms): 141 to 667 s each on 16 vCPUs (AMD EPYC, Intel Xeon).", "levels of the glass in our DFT code, once with HSE06 and twice with dielectric-dependent PBE0, 6 runs (96 atoms): 195 to 432 s each on 16 vCPUs (AMD EPYC, Intel Xeon).", "melt and quench of the insulator on the channel with PET-MAD, 10 runs (270 atoms): 697 to 2,764 s each on 16 vCPUs (AMD EPYC, Intel Xeon).", "r²SCAN relaxation of the stack in our DFT code, 10 runs (366 atoms): 215 to 384 s each on 16 vCPUs (AMD EPYC, Intel Xeon)."]}